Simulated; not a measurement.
{"material": "amorphous In₀.₇Ti₀.₃O₁N₀.₄₃ on 4H-SiC", "family": "amorphous insulators on GaN and silicon carbide", "design": {"channel": "4H-SiC", "host": "In", "guest": "Ti", "share": 0.3, "nitrogen": 0.3}, "what": "one periodic stack of amorphous In₀.₇Ti₀.₃O₁N₀.₄₃ and 4H-SiC(0001), with two interfaces", "formula": "In33Ti14C120H24N23O55Si120", "method": "Quenched from the melt with the learned potential PET-MAD, and partly relaxed in r²SCAN with the channel's inner planes held. The barriers use this stack's line-up, HSE06 edges for the channel, and dielectric-dependent PBE0 edges for the vibrating glass. The channel is two mirrored halves, whose backs are capped with hydrogen and face each other across a gap.", "check_against_measurements": {"summary": "Barriers for holes were compared with 18 photoemission values from three groups, mostly of simple oxides on GaN. A change of insulator within one group's values was 0.63 eV off, against 1.03 eV for predicting no change, but among the metal oxides alone it was hardly better than predicting no change. Barriers for electrons failed the same check (1.6 eV off, no better than no change), and oxynitrides, the interface's own dipole and the other properties are unchecked.", "properties": {"barrier for holes": {"bar": "missed, with an error in a change of 0.63 eV, where 0.5 was allowed and predicting no change gives 1.03", "least_change_taken_as_resolved": "0.65 eV"}}, "failed": {"barrier for electrons": "an error in a change of 1.63 eV, against a bar of 0.50 and 1.60 for predicting no change"}}, "caveats": ["By our own rule, a cell is partly crystallised if its cations' strongest Bragg peak is over half a perfect crystal's. Glassy ones have 0.15 to 0.4 of it, and some lie between.", "The hybrid's gaps of these glasses can miss those of real films by about 2 eV either way. Silica's is 9.9 eV against a measured 8.9 (Afanas'ev and Stesmans, 2000), and MgO's barriers on GaN are 2.3 eV for holes and 0.1 for electrons, against a measured 1.2 and 2.8 (Supardan and colleagues, 2019)."], "caution": "Some of these results are doubtful; see the notes after them.", "quench_ps": 13.8, "partly_crystallised": false, "strongest_bragg_peak_of_the_cations": 0.23, "barriers_ev": {"electrons": -2.12, "holes": 1.429}, "r2scan_gap_at_one_k_point_ev": 0.756, "largest_force_left_ev_angstrom": 0.23, "structure_from_learned_potential": {"lattice_angstrom": [[9.228, 5.328, 0.0], [-9.228, 5.328, 0.0], [0.0, 0.0, 46.469]], "sites_fractional": [["Si", 0.9979, 0.4973, 0.5909], ["Si", 0.1655, 0.8373, 0.5895], ["Si", 0.9919, 0.9939, 0.5902], ["Si", 0.1591, 0.3272, 0.5929], ["Si", 0.3332, 0.6667, 0.5905], ["Si", 0.3311, 0.1665, 0.5875], ["Si", 0.4994, 0.4991, 0.59], ["Si", 0.66, 0.832, 0.5886], ["Si", 0.4949, 0.0004, 0.5926], ["Si", 0.6634, 0.3333, 0.5898], ["Si", 0.8296, 0.6657, 0.5897], ["Si", 0.8306, 0.1629, 0.591], ["C", 0.165, 0.6671, 0.5773], ["C", 0.3317, 0.9999, 0.5757], ["C", 0.1594, 0.1627, 0.5769], ["C", 0.3287, 0.4959, 0.5777], ["C", 0.4964, 0.8344, 0.5765], ["C", 0.4989, 0.3334, 0.5753], ["C", 0.6641, 0.6668, 0.576], ["C", 0.8289, 0.9973, 0.5762], ["C", 0.6643, 0.1658, 0.5775], ["C", 0.8316, 0.4999, 0.5766], ["C", 0.9961, 0.8313, 0.5761], ["C", 0.9971, 0.3306, 0.577], ["Si", 0.1664, 0.6666, 0.5362], ["Si", 0.3335, 0.9997, 0.5355], ["Si", 0.1646, 0.1661, 0.536], ["Si", 0.3318, 0.4987, 0.5365], ["Si", 0.4991, 0.8338, 0.5359], ["Si", 0.5002, 0.3335, 0.5353], ["Si", 0.6662, 0.6666, 0.5355], ["Si", 0.8327, 0.9999, 0.5357], ["Si", 0.6662, 0.1664, 0.5365], ["Si", 0.8332, 0.4999, 0.5359], ["Si", 0.9994, 0.8332, 0.5356], ["Si", 0.9998, 0.3329, 0.5364], ["C", 0.1667, 0.5, 0.5221], ["C", 0.3333, 0.8333, 0.5221], ["C", 0.1667, 1.0, 0.5221], ["C", 0.3333, 0.3333, 0.5221], ["C", 0.5, 0.6667, 0.5221], ["C", 0.5, 0.1667, 0.5221], ["C", 0.6667, 0.5, 0.5221], ["C", 0.8333, 0.8333, 0.5221], ["C", 0.6667, 1.0, 0.5221], ["C", 0.8333, 0.3333, 0.5221], ["C", 0.0, 0.6667, 0.5221], ["C", 0.0, 0.1667, 0.5221], ["Si", 0.1667, 0.5, 0.4814], ["Si", 0.3333, 0.8333, 0.4814], ["Si", 0.1667, 1.0, 0.4814], ["Si", 0.3333, 0.3333, 0.4814], ["Si", 0.5, 0.6667, 0.4814], ["Si", 0.5, 0.1667, 0.4814], ["Si", 0.6667, 0.5, 0.4814], ["Si", 0.8333, 0.8333, 0.4814], ["Si", 0.6667, 1.0, 0.4814], ["Si", 0.8333, 0.3333, 0.4814], ["Si", 0.0, 0.6667, 0.4814], ["Si", 0.0, 0.1667, 0.4814], ["C", 0.1667, 0.6667, 0.4678], ["C", 0.3333, 0.0, 0.4678], ["C", 0.1667, 0.1667, 0.4678], ["C", 0.3333, 0.5, 0.4678], ["C", 0.5, 0.8333, 0.4678], ["C", 0.5, 0.3333, 0.4678], ["C", 0.6667, 0.6667, 0.4678], ["C", 0.8333, 0.0, 0.4678], ["C", 0.6667, 0.1667, 0.4678], ["C", 0.8333, 0.5, 0.4678], ["C", 0.0, 0.8333, 0.4678], ["C", 0.0, 0.3333, 0.4678], ["Si", 0.1667, 0.6667, 0.4272], ["Si", 0.3333, 0.0, 0.4272], ["Si", 0.1667, 0.1667, 0.4272], ["Si", 0.3333, 0.5, 0.4272], ["Si", 0.5, 0.8333, 0.4272], ["Si", 0.5, 0.3333, 0.4272], ["Si", 0.6667, 0.6667, 0.4272], ["Si", 0.8333, 0.0, 0.4272], ["Si", 0.6667, 0.1667, 0.4272], ["Si", 0.8333, 0.5, 0.4272], ["Si", 0.0, 0.8333, 0.4272], ["Si", 0.0, 0.3333, 0.4272], ["C", 1.0, 0.5, 0.4137], ["C", 0.1667, 0.8333, 0.4137], ["C", 0.0, 0.0, 0.4137], ["C", 0.1667, 0.3333, 0.4137], ["C", 0.3333, 0.6667, 0.4137], ["C", 0.3333, 0.1667, 0.4137], ["C", 0.5, 0.5, 0.4137], ["C", 0.6667, 0.8333, 0.4137], ["C", 0.5, 1.0, 0.4137], ["C", 0.6667, 0.3333, 0.4137], ["C", 0.8333, 0.6667, 0.4137], ["C", 0.8333, 0.1667, 0.4137], ["Si", 1.0, 0.5, 0.373], ["Si", 0.1667, 0.8333, 0.373], ["Si", 0.0, 0.0, 0.373], ["Si", 0.1667, 0.3333, 0.373], ["Si", 0.3333, 0.6667, 0.373], ["Si", 0.3333, 0.1667, 0.373], ["Si", 0.5, 0.5, 0.373], ["Si", 0.6667, 0.8333, 0.373], ["Si", 0.5, 1.0, 0.373], ["Si", 0.6667, 0.3333, 0.373], ["Si", 0.8333, 0.6667, 0.373], ["Si", 0.8333, 0.1667, 0.373], ["C", 0.1667, 0.6667, 0.3594], ["C", 0.3333, 0.0, 0.3594], ["C", 0.1667, 0.1667, 0.3594], ["C", 0.3333, 0.5, 0.3594], ["C", 0.5, 0.8333, 0.3594], ["C", 0.5, 0.3333, 0.3594], ["C", 0.6667, 0.6667, 0.3594], ["C", 0.8333, 0.0, 0.3594], ["C", 0.6667, 0.1667, 0.3594], ["C", 0.8333, 0.5, 0.3594], ["C", 0.0, 0.8333, 0.3594], ["C", 0.0, 0.3333, 0.3594], ["H", 0.1667, 0.6667, 0.3364], ["H", 0.3333, 0.0, 0.3364], ["H", 0.1667, 0.1667, 0.3364], ["H", 0.3333, 0.5, 0.3364], ["H", 0.5, 0.8333, 0.3364], ["H", 0.5, 0.3333, 0.3364], ["H", 0.6667, 0.6667, 0.3364], ["H", 0.8333, 0.0, 0.3364], ["H", 0.6667, 0.1667, 0.3364], ["H", 0.8333, 0.5, 0.3364], ["H", 0.0, 0.8333, 0.3364], ["H", 0.0, 0.3333, 0.3364], ["Si", 0.0009, 0.5006, 0.0005], ["Si", 0.1642, 0.8317, 0.001], ["Si", 0.0001, 0.9984, 0.9991], ["Si", 0.1676, 0.3372, 0.9993], ["Si", 0.3346, 0.6691, 0.9981], ["Si", 0.3344, 0.1641, 0.9996], ["Si", 0.5001, 0.4977, 0.9976], ["Si", 0.6686, 0.8364, 0.9994], ["Si", 0.5039, 0.0017, 0.9994], ["Si", 0.6685, 0.3347, 0.0015], ["Si", 0.8358, 0.6675, 0.0001], ["Si", 0.8349, 0.163, 0.9975], ["C", 0.1679, 0.6669, 0.0135], ["C", 0.3336, 0.9981, 0.0136], ["C", 0.1669, 0.1675, 0.0123], ["C", 0.3353, 0.5021, 0.0124], ["C", 0.5009, 0.8333, 0.013], ["C", 0.4994, 0.3325, 0.0134], ["C", 0.6667, 0.6662, 0.0124], ["C", 0.8356, 0.9999, 0.0132], ["C", 0.6702, 0.1674, 0.0133], ["C", 0.8355, 0.502, 0.0142], ["C", 0.9998, 0.834, 0.0141], ["C", 0.9998, 0.3326, 0.0132], ["Si", 0.1673, 0.6666, 0.054], ["Si", 0.3337, 0.9998, 0.054], ["Si", 0.1665, 0.167, 0.0535], ["Si", 0.3339, 0.5006, 0.0533], ["Si", 0.5, 0.8331, 0.0536], ["Si", 0.4995, 0.3333, 0.0539], ["Si", 0.6663, 0.6664, 0.0534], ["Si", 0.8338, 0.0003, 0.0537], ["Si", 0.6676, 0.1666, 0.0537], ["Si", 0.8338, 0.5004, 0.0544], ["Si", 0.9997, 0.8337, 0.0543], ["Si", 0.9996, 0.3328, 0.0537], ["C", 0.1667, 0.5, 0.0676], ["C", 0.3333, 0.8333, 0.0676], ["C", 0.1667, 1.0, 0.0676], ["C", 0.3333, 0.3333, 0.0676], ["C", 0.5, 0.6667, 0.0676], ["C", 0.5, 0.1667, 0.0676], ["C", 0.6667, 0.5, 0.0676], ["C", 0.8333, 0.8333, 0.0676], ["C", 0.6667, 1.0, 0.0676], ["C", 0.8333, 0.3333, 0.0676], ["C", 0.0, 0.6667, 0.0676], ["C", 0.0, 0.1667, 0.0676], ["Si", 0.1667, 0.5, 0.1084], ["Si", 0.3333, 0.8333, 0.1084], ["Si", 0.1667, 1.0, 0.1084], ["Si", 0.3333, 0.3333, 0.1084], ["Si", 0.5, 0.6667, 0.1084], ["Si", 0.5, 0.1667, 0.1084], ["Si", 0.6667, 0.5, 0.1084], ["Si", 0.8333, 0.8333, 0.1084], ["Si", 0.6667, 1.0, 0.1084], ["Si", 0.8333, 0.3333, 0.1084], ["Si", 0.0, 0.6667, 0.1084], ["Si", 0.0, 0.1667, 0.1084], ["C", 0.1667, 0.6667, 0.1219], ["C", 0.3333, 0.0, 0.1219], ["C", 0.1667, 0.1667, 0.1219], ["C", 0.3333, 0.5, 0.1219], ["C", 0.5, 0.8333, 0.1219], ["C", 0.5, 0.3333, 0.1219], ["C", 0.6667, 0.6667, 0.1219], ["C", 0.8333, 0.0, 0.1219], ["C", 0.6667, 0.1667, 0.1219], ["C", 0.8333, 0.5, 0.1219], ["C", 0.0, 0.8333, 0.1219], ["C", 0.0, 0.3333, 0.1219], ["Si", 0.1667, 0.6667, 0.1626], ["Si", 0.3333, 0.0, 0.1626], ["Si", 0.1667, 0.1667, 0.1626], ["Si", 0.3333, 0.5, 0.1626], ["Si", 0.5, 0.8333, 0.1626], ["Si", 0.5, 0.3333, 0.1626], ["Si", 0.6667, 0.6667, 0.1626], ["Si", 0.8333, 0.0, 0.1626], ["Si", 0.6667, 0.1667, 0.1626], ["Si", 0.8333, 0.5, 0.1626], ["Si", 0.0, 0.8333, 0.1626], ["Si", 0.0, 0.3333, 0.1626], ["C", 1.0, 0.5, 0.176], ["C", 0.1667, 0.8333, 0.176], ["C", 0.0, 0.0, 0.176], ["C", 0.1667, 0.3333, 0.176], ["C", 0.3333, 0.6667, 0.176], ["C", 0.3333, 0.1667, 0.176], ["C", 0.5, 0.5, 0.176], ["C", 0.6667, 0.8333, 0.176], ["C", 0.5, 1.0, 0.176], ["C", 0.6667, 0.3333, 0.176], ["C", 0.8333, 0.6667, 0.176], ["C", 0.8333, 0.1667, 0.176], ["Si", 1.0, 0.5, 0.2167], ["Si", 0.1667, 0.8333, 0.2167], ["Si", 0.0, 0.0, 0.2167], ["Si", 0.1667, 0.3333, 0.2167], ["Si", 0.3333, 0.6667, 0.2167], ["Si", 0.3333, 0.1667, 0.2167], ["Si", 0.5, 0.5, 0.2167], ["Si", 0.6667, 0.8333, 0.2167], ["Si", 0.5, 1.0, 0.2167], ["Si", 0.6667, 0.3333, 0.2167], ["Si", 0.8333, 0.6667, 0.2167], ["Si", 0.8333, 0.1667, 0.2167], ["C", 0.1667, 0.6667, 0.2303], ["C", 0.3333, 0.0, 0.2303], ["C", 0.1667, 0.1667, 0.2303], ["C", 0.3333, 0.5, 0.2303], ["C", 0.5, 0.8333, 0.2303], ["C", 0.5, 0.3333, 0.2303], ["C", 0.6667, 0.6667, 0.2303], ["C", 0.8333, 0.0, 0.2303], ["C", 0.6667, 0.1667, 0.2303], ["C", 0.8333, 0.5, 0.2303], ["C", 0.0, 0.8333, 0.2303], ["C", 0.0, 0.3333, 0.2303], ["H", 0.1667, 0.6667, 0.2533], ["H", 0.3333, 0.0, 0.2533], ["H", 0.1667, 0.1667, 0.2533], ["H", 0.3333, 0.5, 0.2533], ["H", 0.5, 0.8333, 0.2533], ["H", 0.5, 0.3333, 0.2533], ["H", 0.6667, 0.6667, 0.2533], ["H", 0.8333, 0.0, 0.2533], ["H", 0.6667, 0.1667, 0.2533], ["H", 0.8333, 0.5, 0.2533], ["H", 0.0, 0.8333, 0.2533], ["H", 0.0, 0.3333, 0.2533], ["In", 0.3461, 0.3335, 0.6507], ["N", 0.4628, 0.7684, 0.6987], ["O", 0.5472, 0.6603, 0.8974], ["O", 0.7212, 0.072, 0.7449], ["Ti", 0.9206, 0.5337, 0.7094], ["O", 0.6515, 0.8104, 0.8449], ["O", 0.2183, 0.2888, 0.8546], ["O", 0.2111, 0.9918, 0.855], ["O", 0.6924, 0.0065, 0.8894], ["O", 0.4063, 0.9356, 0.9034], ["Ti", 0.9942, 0.7955, 0.9357], ["In", 0.8185, 0.3072, 0.65], ["N", 0.4364, 0.975, 0.7974], ["N", 0.3309, 0.8085, 0.8502], ["In", 0.7655, 0.7236, 0.875], ["N", 0.3505, 0.2563, 0.9024], ["In", 0.3148, 0.0245, 0.6523], ["N", 0.1543, 0.3182, 0.6306], ["In", 0.0074, 0.6771, 0.6494], ["O", 0.5059, 0.0045, 0.9648], ["O", 0.3439, 0.6702, 0.6256], ["O", 0.2472, 0.5073, 0.8934], ["O", 0.6433, 0.26, 0.9131], ["In", 0.0354, 0.1326, 0.6607], ["O", 0.3508, 0.5094, 0.6735], ["In", 0.507, 0.3218, 0.9385], ["N", 0.9425, 0.292, 0.8502], ["O", 0.4123, 0.9993, 0.6893], ["O", 0.6514, 0.7051, 0.7315], ["O", 0.6774, 0.3494, 0.9665], ["In", 0.0699, 0.7161, 0.7687], ["O", 0.6774, 0.6652, 0.6774], ["In", 0.9532, 0.3877, 0.81], ["O", 0.8688, 0.9254, 0.6793], ["Ti", 0.7711, 0.7196, 0.7661], ["In", 0.2786, 0.2403, 0.7228], ["O", 0.825, 0.4948, 0.6735], ["O", 0.1053, 0.6133, 0.7301], ["N", 0.229, 0.148, 0.6794], ["In", 0.3364, 0.7296, 0.8069], ["N", 0.8256, 0.6739, 0.6277], ["N", 0.5241, 0.4958, 0.626], ["N", 0.4686, 0.2345, 0.7426], ["In", 0.8399, 0.0115, 0.9316], ["O", 0.348, 0.4672, 0.7289], ["O", 0.996, 0.4132, 0.6926], ["In", 0.2012, 0.5057, 0.7528], ["O", 0.8255, 0.7828, 0.8054], ["O", 0.4008, 0.2098, 0.8155], ["N", 0.1907, 0.1929, 0.771], ["In", 0.5636, 0.2066, 0.7044], ["O", 0.986, 0.3944, 0.9106], ["In", 0.3171, 0.0701, 0.7734], ["O", 0.3286, 0.674, 0.9629], ["O", 0.9735, 0.9936, 0.8507], ["In", 0.8255, 0.3234, 0.9416], ["O", 0.8496, 0.6784, 0.9648], ["In", 0.1712, 0.5202, 0.9374], ["Ti", 0.5804, 0.0989, 0.8914], ["In", 0.6609, 0.4054, 0.7617], ["O", 0.0027, 0.9916, 0.9632], ["O", 0.1295, 0.8868, 0.8008], ["O", 0.3328, 0.1725, 0.6221], ["O", 0.5352, 0.3593, 0.6792], ["In", 0.2762, 0.3145, 0.8103], ["Ti", 0.4803, 0.6008, 0.7008], ["In", 0.4067, 0.4494, 0.8796], ["N", 0.9954, 0.4937, 0.6277], ["O", 0.9937, 0.1703, 0.7057], ["N", 0.1266, 0.5731, 0.7915], ["N", 0.8366, 0.8108, 0.9158], ["In", 0.9629, 0.1063, 0.7652], ["O", 0.7802, 0.3685, 0.7269], ["In", 0.1743, 0.1815, 0.94], ["Ti", 0.0635, 0.3313, 0.8821], ["Ti", 0.8388, 0.796, 0.7079], ["O", 0.9999, 0.5014, 0.9653], ["O", 0.9876, 0.3109, 0.7534], ["O", 0.159, 0.8545, 0.6246], ["Ti", 0.8857, 0.2456, 0.7151], ["O", 0.655, 0.8302, 0.6249], ["O", 0.7285, 0.1731, 0.6867], ["In", 0.646, 0.6714, 0.9404], ["N", 0.5586, 0.1394, 0.854], ["In", 0.6177, 0.3405, 0.8337], ["O", 0.9539, 0.7214, 0.8546], ["O", 0.8281, 0.0884, 0.8013], ["In", 0.8209, 0.0599, 0.847], ["N", 0.8402, 0.1586, 0.9611], ["O", 0.6772, 0.847, 0.9642], ["O", 0.8923, 0.903, 0.7447], ["In", 0.4824, 0.7908, 0.8767], ["O", 0.1961, 0.7096, 0.6708], ["N", 0.484, 0.0053, 0.6289], ["Ti", 0.6534, 0.4888, 0.6508], ["O", 0.604, 0.5587, 0.7849], ["O", 0.0438, 0.6852, 0.9144], ["In", 0.1745, 0.511, 0.6524], ["In", 0.5729, 0.859, 0.7377], ["O", 0.8338, 0.1519, 0.6261], ["O", 0.1686, 0.3459, 0.9636], ["In", 0.2707, 0.808, 0.7107], ["In", 0.6547, 0.1115, 0.7861], ["O", 0.9635, 0.9717, 0.6259], ["Ti", 0.3851, 0.0176, 0.8345], ["N", 0.0365, 0.1563, 0.9023], ["N", 0.8536, 0.6246, 0.75], ["N", 0.3326, 0.1559, 0.9626], ["Ti", 0.1779, 0.1184, 0.8817], ["N", 0.6096, 0.5207, 0.8509], ["O", 0.1484, 0.828, 0.9656], ["N", 0.4973, 0.49, 0.9606], ["O", 0.1497, 0.9656, 0.913], ["N", 0.7375, 0.3356, 0.7977], ["In", 0.4718, 0.848, 0.6555], ["In", 0.3306, 0.9747, 0.9421], ["Ti", 0.5969, 0.6364, 0.8209], ["O", 0.3972, 0.5581, 0.8196], ["O", 0.3999, 0.7204, 0.7633], ["O", 0.9639, 0.7376, 0.6971], ["Ti", 0.7877, 0.8091, 0.6454], ["In", 0.1621, 0.7936, 0.8785], ["O", 0.2143, 0.897, 0.7443], ["Ti", 0.9983, 0.8657, 0.8284], ["O", 0.6698, 0.3455, 0.6256]]}, "structure_after_r2scan": {"lattice_angstrom": [[9.228, 5.328, 0.0], [-9.228, 5.328, 0.0], [0.0, 0.0, 46.469]], "sites_fractional": [["Si", 0.9989, 0.4985, 0.5907], ["Si", 0.1665, 0.8386, 0.5892], ["Si", 0.9934, 0.9951, 0.5896], ["Si", 0.1604, 0.3282, 0.5925], ["Si", 0.3341, 0.6675, 0.59], ["Si", 0.3321, 0.1672, 0.5875], ["Si", 0.5009, 0.5003, 0.5895], ["Si", 0.6612, 0.8335, 0.5881], ["Si", 0.496, 0.001, 0.5923], ["Si", 0.6641, 0.3339, 0.5896], ["Si", 0.8308, 0.6668, 0.5892], ["Si", 0.8319, 0.1638, 0.5909], ["C", 0.166, 0.6682, 0.5773], ["C", 0.3328, 0.001, 0.5757], ["C", 0.161, 0.1638, 0.5769], ["C", 0.3299, 0.497, 0.5776], ["C", 0.4972, 0.8351, 0.5764], ["C", 0.4996, 0.334, 0.5753], ["C", 0.6651, 0.6682, 0.5758], ["C", 0.83, 0.9986, 0.576], ["C", 0.6653, 0.1666, 0.5776], ["C", 0.8321, 0.5002, 0.5766], ["C", 0.9973, 0.8322, 0.5759], ["C", 0.998, 0.3316, 0.577], ["Si", 0.1665, 0.6668, 0.5361], ["Si", 0.3337, 0.9999, 0.5355], ["Si", 0.1649, 0.1662, 0.5359], ["Si", 0.3321, 0.4987, 0.5363], ["Si", 0.4994, 0.8341, 0.5357], ["Si", 0.5004, 0.3336, 0.5352], ["Si", 0.6664, 0.6668, 0.5353], ["Si", 0.8329, 0.0001, 0.5355], ["Si", 0.6663, 0.1665, 0.5363], ["Si", 0.8333, 0.5, 0.5358], ["Si", 0.9994, 0.8331, 0.5354], ["Si", 0.9999, 0.333, 0.5362], ["C", 0.1667, 0.5, 0.5221], ["C", 0.3333, 0.8333, 0.5221], ["C", 0.1667, 1.0, 0.5221], ["C", 0.3333, 0.3333, 0.5221], ["C", 0.5, 0.6667, 0.5221], ["C", 0.5, 0.1667, 0.5221], ["C", 0.6667, 0.5, 0.5221], ["C", 0.8333, 0.8333, 0.5221], ["C", 0.6667, 1.0, 0.5221], ["C", 0.8333, 0.3333, 0.5221], ["C", 0.0, 0.6667, 0.5221], ["C", 0.0, 0.1667, 0.5221], ["Si", 0.1667, 0.5, 0.4814], ["Si", 0.3333, 0.8333, 0.4814], ["Si", 0.1667, 1.0, 0.4814], ["Si", 0.3333, 0.3333, 0.4814], ["Si", 0.5, 0.6667, 0.4814], ["Si", 0.5, 0.1667, 0.4814], ["Si", 0.6667, 0.5, 0.4814], ["Si", 0.8333, 0.8333, 0.4814], ["Si", 0.6667, 1.0, 0.4814], ["Si", 0.8333, 0.3333, 0.4814], ["Si", 0.0, 0.6667, 0.4814], ["Si", 0.0, 0.1667, 0.4814], ["C", 0.1667, 0.6667, 0.4678], ["C", 0.3333, 0.0, 0.4678], ["C", 0.1667, 0.1667, 0.4678], ["C", 0.3333, 0.5, 0.4678], ["C", 0.5, 0.8333, 0.4678], ["C", 0.5, 0.3333, 0.4678], ["C", 0.6667, 0.6667, 0.4678], ["C", 0.8333, 0.0, 0.4678], ["C", 0.6667, 0.1667, 0.4678], ["C", 0.8333, 0.5, 0.4678], ["C", 0.0, 0.8333, 0.4678], ["C", 0.0, 0.3333, 0.4678], ["Si", 0.1667, 0.6667, 0.4272], ["Si", 0.3333, 0.0, 0.4272], ["Si", 0.1667, 0.1667, 0.4272], ["Si", 0.3333, 0.5, 0.4272], ["Si", 0.5, 0.8333, 0.4272], ["Si", 0.5, 0.3333, 0.4272], ["Si", 0.6667, 0.6667, 0.4272], ["Si", 0.8333, 0.0, 0.4272], ["Si", 0.6667, 0.1667, 0.4272], ["Si", 0.8333, 0.5, 0.4272], ["Si", 0.0, 0.8333, 0.4272], ["Si", 0.0, 0.3333, 0.4272], ["C", 1.0, 0.5, 0.4137], ["C", 0.1667, 0.8333, 0.4137], ["C", 0.0, 0.0, 0.4137], ["C", 0.1667, 0.3333, 0.4137], ["C", 0.3333, 0.6667, 0.4137], ["C", 0.3333, 0.1667, 0.4137], ["C", 0.5, 0.5, 0.4137], ["C", 0.6667, 0.8333, 0.4137], ["C", 0.5, 1.0, 0.4137], ["C", 0.6667, 0.3333, 0.4137], ["C", 0.8333, 0.6667, 0.4137], ["C", 0.8333, 0.1667, 0.4137], ["Si", 1.0, 0.5, 0.373], ["Si", 0.1667, 0.8333, 0.373], ["Si", 0.0, 0.0, 0.373], ["Si", 0.1667, 0.3333, 0.373], ["Si", 0.3333, 0.6667, 0.373], ["Si", 0.3333, 0.1667, 0.373], ["Si", 0.5, 0.5, 0.373], ["Si", 0.6667, 0.8333, 0.373], ["Si", 0.5, 1.0, 0.373], ["Si", 0.6667, 0.3333, 0.373], ["Si", 0.8333, 0.6667, 0.373], ["Si", 0.8333, 0.1667, 0.373], ["C", 0.1667, 0.6667, 0.3594], ["C", 0.3333, 0.0, 0.3594], ["C", 0.1667, 0.1667, 0.3594], ["C", 0.3333, 0.5, 0.3594], ["C", 0.5, 0.8333, 0.3594], ["C", 0.5, 0.3333, 0.3594], ["C", 0.6667, 0.6667, 0.3594], ["C", 0.8333, 0.0, 0.3594], ["C", 0.6667, 0.1667, 0.3594], ["C", 0.8333, 0.5, 0.3594], ["C", 0.0, 0.8333, 0.3594], ["C", 0.0, 0.3333, 0.3594], ["H", 0.1667, 0.6667, 0.3364], ["H", 0.3333, 0.0, 0.3364], ["H", 0.1667, 0.1667, 0.3364], ["H", 0.3333, 0.5, 0.3364], ["H", 0.5, 0.8333, 0.3364], ["H", 0.5, 0.3333, 0.3364], ["H", 0.6667, 0.6667, 0.3364], ["H", 0.8333, 0.0, 0.3364], ["H", 0.6667, 0.1667, 0.3364], ["H", 0.8333, 0.5, 0.3364], ["H", 0.0, 0.8333, 0.3364], ["H", 0.0, 0.3333, 0.3364], ["Si", 0.0004, 0.4994, 0.0008], ["Si", 0.1651, 0.8311, 0.0019], ["Si", 0.0013, 0.9971, 0.9998], ["Si", 0.1682, 0.3392, 0.9996], ["Si", 0.3349, 0.6695, 0.9983], ["Si", 0.3356, 0.1636, 0.9999], ["Si", 0.5015, 0.4981, 0.9977], ["Si", 0.6689, 0.8347, 0.9995], ["Si", 0.5057, 0.0016, 0.9997], ["Si", 0.6701, 0.3341, 0.0017], ["Si", 0.8368, 0.6662, 0.0006], ["Si", 0.836, 0.1616, 0.9981], ["C", 0.1679, 0.6658, 0.0136], ["C", 0.335, 0.9978, 0.0136], ["C", 0.168, 0.1682, 0.012], ["C", 0.3366, 0.5028, 0.0123], ["C", 0.502, 0.8332, 0.0129], ["C", 0.5008, 0.3324, 0.0132], ["C", 0.6677, 0.6657, 0.0123], ["C", 0.836, 0.998, 0.0132], ["C", 0.6714, 0.1671, 0.0134], ["C", 0.8356, 0.5009, 0.0144], ["C", 0.0006, 0.8332, 0.0143], ["C", 0.0001, 0.3321, 0.0133], ["Si", 0.1672, 0.6663, 0.0542], ["Si", 0.3339, 0.9997, 0.0542], ["Si", 0.1666, 0.167, 0.0536], ["Si", 0.3342, 0.5009, 0.0535], ["Si", 0.5, 0.8329, 0.0537], ["Si", 0.4997, 0.3333, 0.0539], ["Si", 0.6663, 0.6662, 0.0536], ["Si", 0.8338, 0.9998, 0.0539], ["Si", 0.6678, 0.1665, 0.054], ["Si", 0.8338, 0.5003, 0.0546], ["Si", 0.9996, 0.8333, 0.0546], ["Si", 0.9996, 0.3327, 0.0539], ["C", 0.1667, 0.5, 0.0676], ["C", 0.3333, 0.8333, 0.0676], ["C", 0.1667, 1.0, 0.0676], ["C", 0.3333, 0.3333, 0.0676], ["C", 0.5, 0.6667, 0.0676], ["C", 0.5, 0.1667, 0.0676], ["C", 0.6667, 0.5, 0.0676], ["C", 0.8333, 0.8333, 0.0676], ["C", 0.6667, 1.0, 0.0676], ["C", 0.8333, 0.3333, 0.0676], ["C", 0.0, 0.6667, 0.0676], ["C", 0.0, 0.1667, 0.0676], ["Si", 0.1667, 0.5, 0.1084], ["Si", 0.3333, 0.8333, 0.1084], ["Si", 0.1667, 1.0, 0.1084], ["Si", 0.3333, 0.3333, 0.1084], ["Si", 0.5, 0.6667, 0.1084], ["Si", 0.5, 0.1667, 0.1084], ["Si", 0.6667, 0.5, 0.1084], ["Si", 0.8333, 0.8333, 0.1084], ["Si", 0.6667, 1.0, 0.1084], ["Si", 0.8333, 0.3333, 0.1084], ["Si", 0.0, 0.6667, 0.1084], ["Si", 0.0, 0.1667, 0.1084], ["C", 0.1667, 0.6667, 0.1219], ["C", 0.3333, 0.0, 0.1219], ["C", 0.1667, 0.1667, 0.1219], ["C", 0.3333, 0.5, 0.1219], ["C", 0.5, 0.8333, 0.1219], ["C", 0.5, 0.3333, 0.1219], ["C", 0.6667, 0.6667, 0.1219], ["C", 0.8333, 0.0, 0.1219], ["C", 0.6667, 0.1667, 0.1219], ["C", 0.8333, 0.5, 0.1219], ["C", 0.0, 0.8333, 0.1219], ["C", 0.0, 0.3333, 0.1219], ["Si", 0.1667, 0.6667, 0.1626], ["Si", 0.3333, 0.0, 0.1626], ["Si", 0.1667, 0.1667, 0.1626], ["Si", 0.3333, 0.5, 0.1626], ["Si", 0.5, 0.8333, 0.1626], ["Si", 0.5, 0.3333, 0.1626], ["Si", 0.6667, 0.6667, 0.1626], ["Si", 0.8333, 0.0, 0.1626], ["Si", 0.6667, 0.1667, 0.1626], ["Si", 0.8333, 0.5, 0.1626], ["Si", 0.0, 0.8333, 0.1626], ["Si", 0.0, 0.3333, 0.1626], ["C", 1.0, 0.5, 0.176], ["C", 0.1667, 0.8333, 0.176], ["C", 0.0, 0.0, 0.176], ["C", 0.1667, 0.3333, 0.176], ["C", 0.3333, 0.6667, 0.176], ["C", 0.3333, 0.1667, 0.176], ["C", 0.5, 0.5, 0.176], ["C", 0.6667, 0.8333, 0.176], ["C", 0.5, 1.0, 0.176], ["C", 0.6667, 0.3333, 0.176], ["C", 0.8333, 0.6667, 0.176], ["C", 0.8333, 0.1667, 0.176], ["Si", 1.0, 0.5, 0.2167], ["Si", 0.1667, 0.8333, 0.2167], ["Si", 0.0, 0.0, 0.2167], ["Si", 0.1667, 0.3333, 0.2167], ["Si", 0.3333, 0.6667, 0.2167], ["Si", 0.3333, 0.1667, 0.2167], ["Si", 0.5, 0.5, 0.2167], ["Si", 0.6667, 0.8333, 0.2167], ["Si", 0.5, 1.0, 0.2167], ["Si", 0.6667, 0.3333, 0.2167], ["Si", 0.8333, 0.6667, 0.2167], ["Si", 0.8333, 0.1667, 0.2167], ["C", 0.1667, 0.6667, 0.2303], ["C", 0.3333, 0.0, 0.2303], ["C", 0.1667, 0.1667, 0.2303], ["C", 0.3333, 0.5, 0.2303], ["C", 0.5, 0.8333, 0.2303], ["C", 0.5, 0.3333, 0.2303], ["C", 0.6667, 0.6667, 0.2303], ["C", 0.8333, 0.0, 0.2303], ["C", 0.6667, 0.1667, 0.2303], ["C", 0.8333, 0.5, 0.2303], ["C", 0.0, 0.8333, 0.2303], ["C", 0.0, 0.3333, 0.2303], ["H", 0.1667, 0.6667, 0.2533], ["H", 0.3333, 0.0, 0.2533], ["H", 0.1667, 0.1667, 0.2533], ["H", 0.3333, 0.5, 0.2533], ["H", 0.5, 0.8333, 0.2533], ["H", 0.5, 0.3333, 0.2533], ["H", 0.6667, 0.6667, 0.2533], ["H", 0.8333, 0.0, 0.2533], ["H", 0.6667, 0.1667, 0.2533], ["H", 0.8333, 0.5, 0.2533], ["H", 0.0, 0.8333, 0.2533], ["H", 0.0, 0.3333, 0.2533], ["In", 0.3507, 0.3369, 0.6503], ["N", 0.4683, 0.7711, 0.699], ["O", 0.5536, 0.6735, 0.8943], ["O", 0.7341, 0.0731, 0.7452], ["Ti", 0.929, 0.5393, 0.7093], ["O", 0.5834, 0.7885, 0.8306], ["O", 0.2143, 0.2749, 0.8557], ["O", 0.199, 0.9995, 0.8544], ["O", 0.6823, 0.0037, 0.8816], ["O", 0.4069, 0.9372, 0.9035], ["Ti", 0.9962, 0.7859, 0.9375], ["In", 0.8217, 0.3098, 0.6494], ["N", 0.4535, 0.9876, 0.7961], ["N", 0.3281, 0.8173, 0.8493], ["In", 0.7778, 0.7201, 0.8742], ["N", 0.3634, 0.2622, 0.9032], ["In", 0.3197, 0.0251, 0.6519], ["N", 0.1571, 0.3201, 0.6306], ["In", 0.0101, 0.6803, 0.6491], ["O", 0.5123, 0.0084, 0.9649], ["O", 0.3458, 0.6696, 0.6252], ["O", 0.2488, 0.5021, 0.8931], ["O", 0.6503, 0.2595, 0.912], ["In", 0.0401, 0.135, 0.6601], ["O", 0.3547, 0.5144, 0.6733], ["In", 0.5121, 0.3195, 0.9396], ["N", 0.9529, 0.2967, 0.85], ["O", 0.4187, 0.0075, 0.6898], ["O", 0.6575, 0.7046, 0.7308], ["O", 0.6808, 0.3473, 0.9665], ["In", 0.0766, 0.7258, 0.769], ["O", 0.6827, 0.6705, 0.6768], ["In", 0.9663, 0.4083, 0.8119], ["O", 0.8739, 0.93, 0.6786], ["Ti", 0.7878, 0.7274, 0.7652], ["In", 0.2826, 0.2431, 0.7217], ["O", 0.8272, 0.4959, 0.674], ["O", 0.1156, 0.6194, 0.7301], ["N", 0.2342, 0.1499, 0.6787], ["In", 0.3523, 0.7475, 0.8062], ["N", 0.8269, 0.6751, 0.6274], ["N", 0.5278, 0.4996, 0.6259], ["N", 0.4791, 0.2446, 0.7419], ["In", 0.8502, 0.0034, 0.9343], ["O", 0.3504, 0.4691, 0.7288], ["O", 0.0051, 0.4208, 0.6922], ["In", 0.209, 0.5122, 0.7535], ["O", 0.8849, 0.7975, 0.7997], ["O", 0.404, 0.2128, 0.8132], ["N", 0.1887, 0.1822, 0.7695], ["In", 0.5724, 0.2157, 0.7035], ["O", 0.9863, 0.3894, 0.9105], ["In", 0.3317, 0.0781, 0.7715], ["O", 0.33, 0.6785, 0.9629], ["O", 0.9084, 0.9275, 0.8519], ["In", 0.8254, 0.3151, 0.942], ["O", 0.8529, 0.6746, 0.965], ["In", 0.1674, 0.5319, 0.9373], ["Ti", 0.576, 0.0994, 0.8896], ["In", 0.6714, 0.4117, 0.7615], ["O", 0.0071, 0.988, 0.9634], ["O", 0.169, 0.8989, 0.8042], ["O", 0.3371, 0.1751, 0.6221], ["O", 0.5394, 0.3713, 0.6804], ["In", 0.2534, 0.2835, 0.8106], ["Ti", 0.4832, 0.6009, 0.7008], ["In", 0.4121, 0.4516, 0.8796], ["N", 0.997, 0.4962, 0.6278], ["O", 0.0058, 0.1789, 0.7051], ["N", 0.138, 0.5867, 0.7915], ["N", 0.8389, 0.7996, 0.9162], ["In", 0.965, 0.1059, 0.763], ["O", 0.7916, 0.3722, 0.7272], ["In", 0.1789, 0.1896, 0.9424], ["Ti", 0.0691, 0.3298, 0.8831], ["Ti", 0.8413, 0.7958, 0.7061], ["O", 0.9958, 0.4982, 0.9655], ["O", 0.9969, 0.3159, 0.7529], ["O", 0.1602, 0.8572, 0.6245], ["Ti", 0.8958, 0.2527, 0.7147], ["O", 0.6564, 0.8317, 0.6247], ["O", 0.7374, 0.1797, 0.6867], ["In", 0.6398, 0.6696, 0.9391], ["N", 0.5381, 0.1416, 0.8537], ["In", 0.6163, 0.3442, 0.8332], ["O", 0.9703, 0.7106, 0.8541], ["O", 0.8391, 0.0876, 0.8008], ["In", 0.8315, 0.0681, 0.8457], ["N", 0.845, 0.1549, 0.9615], ["O", 0.6782, 0.8432, 0.964], ["O", 0.8975, 0.9048, 0.7422], ["In", 0.484, 0.7954, 0.8727], ["O", 0.2033, 0.7162, 0.6701], ["N", 0.4859, 0.0043, 0.629], ["Ti", 0.6569, 0.4926, 0.6503], ["O", 0.6193, 0.5704, 0.7847], ["O", 0.0653, 0.6847, 0.9169], ["In", 0.1764, 0.5125, 0.6518], ["In", 0.5831, 0.8606, 0.7376], ["O", 0.8368, 0.1536, 0.6261], ["O", 0.1696, 0.3531, 0.9638], ["In", 0.2781, 0.8123, 0.7099], ["In", 0.6725, 0.1213, 0.7862], ["O", 0.9648, 0.9726, 0.6254], ["Ti", 0.3742, 0.0147, 0.8313], ["N", 0.0424, 0.1544, 0.9035], ["N", 0.8626, 0.6261, 0.7486], ["N", 0.3336, 0.1536, 0.9626], ["Ti", 0.192, 0.1234, 0.8849], ["N", 0.6092, 0.5267, 0.8506], ["O", 0.1501, 0.8284, 0.9663], ["N", 0.498, 0.4885, 0.9601], ["O", 0.1539, 0.9615, 0.9123], ["N", 0.7475, 0.3435, 0.7984], ["In", 0.4737, 0.8445, 0.6547], ["In", 0.3337, 0.9714, 0.9432], ["Ti", 0.5578, 0.6132, 0.8185], ["O", 0.3636, 0.511, 0.8169], ["O", 0.4205, 0.7203, 0.7652], ["O", 0.972, 0.7421, 0.6963], ["Ti", 0.7919, 0.8136, 0.6445], ["In", 0.1739, 0.8035, 0.8807], ["O", 0.2241, 0.9007, 0.7443], ["Ti", 0.0176, 0.8622, 0.8301], ["O", 0.6708, 0.348, 0.6257]]}, "definitions": "The barrier for holes is the channel's valence edge less the insulator's, and that for electrons is the insulator's conduction edge less the channel's. By our own rule, the glass's valence edge passes over one filled level for every 20 anions, which in oxides usually puts it 0.2 to 0.7 eV under the highest, and with nitrogen can put it further. Its conduction edge passes over up to as many empty levels that are spread over fewer than ten atoms.", "notes_on_the_results": {"known_limit": "Against 12 measured cases on GaN and SiC, ten of this method's conduction edges were within about 0.8 eV, as often high as low. MgO's was about 3 eV too low, and that of an oxide of Al and Ti 1.5 eV too high. So a change in the barrier for electrons between insulators was no better than predicting none. "}, "run_times": ["r²SCAN and HSE06 on the channel's crystal (8 atoms): 8 s on 16 vCPUs (Intel Xeon).", "melt, quench and vibrations of the glass with PET-MAD, 6 runs (112 atoms): 2,014 to 2,406 s each on 4 vCPUs (AMD EPYC).", "r²SCAN relaxation of the glass in the DFT code, 6 runs (112 atoms): 240 to 973 s each on 16 vCPUs (AMD EPYC, Intel Xeon).", "levels of the glass in the DFT code, once with HSE06 and twice with dielectric-dependent PBE0, 6 runs (112 atoms): 362 to 804 s each on 16 vCPUs (AMD EPYC, Intel Xeon).", "melt and quench of the insulator on the channel with PET-MAD, 10 runs (293 atoms): 785 to 4,073 s each on 16 vCPUs (AMD EPYC, Intel Xeon).", "r²SCAN relaxation of the stack in the DFT code, 10 runs (389 atoms): 314 to 1,133 s each on 16 vCPUs (AMD EPYC, Intel Xeon)."]}